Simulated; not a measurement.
{"formula": "RbOsHBr6", "space_group": "P1", "property": "refractive index and optical absorption", "method": {"name": "r²SCAN+rVV10 by independent particles, moved to HSE06's gap, without excitons, local fields, phonons or spin–orbit coupling", "program": "dft", "known_error": "We have no test on magnets, and in our tests on 54 other crystals with direct gaps over 1.2 eV, it missed the refractive index measured below the gap by 3% on average."}, "notes": ["Spin–orbit coupling, which is left out, may change the gap and this spectrum.", "The onsets share the error of HSE06's gap. In our one test on a magnet of a 4d or 5d metal HSE06's gap was about 2 eV wider than the measured one, and in 44 magnetic insulators of 3d metals it missed by 0.7 eV on average.", "The remaining notes are on the crystal's structure and ground state.", "Without a U, the gap in r²SCAN+rVV10 of a compound with moments on an open d shell can be several times too narrow.", "The magnetic orders were compared without spin–orbit coupling, which is strong on Os, and can change which is lowest.", "r²SCAN+rVV10 can choose the wrong magnetic order, or give one to a crystal that really has none."], "caution": "Some of these results are doubtful; see the notes after them.", "values": {"refractive_index_at_long_wavelengths": 2.12, "electronic_permittivity": 4.48, "refractive_index_at_589_nm": 2.29, "refractive_index_at_589_nm_by_polarisation": {"at 25° from b": 1.96, "at 36° from c": 2.34, "at 48° from a": 2.53}, "birefringence_at_long_wavelengths": 0.276, "birefringence_at_589_nm": 0.566, "abbe_number": null, "onset_of_direct_absorption_at_1_per_μm_eV": 1.57, "onset_above_band_gap_eV": 0.04, "onset_of_direct_absorption_at_10_per_μm_eV": 2.37, "direct_absorption_at_589_nm_per_μm": 3.7, "efficiency_of_an_ideal_solar_cell_0.5_μm_thick_by_direct_absorption_percent": 24.1}, "structure": {"cell": {"a": 6.893, "b": 6.356, "c": 7.263, "alpha": 91.02, "beta": 105.78, "gamma": 115.79}, "sites": [["Rb", "1a", 0, 0, 0], ["Os", "1a", 0.7834, 0.2413, 0.4527], ["H", "1a", 0.7716, 0.7298, 0.4471], ["Br", "1a", 0.013, 0.4936, 0.2615], ["Br", "1a", 0.0099, 0.0152, 0.4997], ["Br", "1a", 0.0587, 0.5152, 0.7585], ["Br", "1a", 0.5156, -0.0367, 0.1452], ["Br", "1a", 0.5567, 0.4662, 0.4071], ["Br", "1a", 0.5487, -0.012, 0.6368]], "relaxed_in": "r²SCAN+rVV10", "starting_structure": "a calculated one from the Alexandria database"}, "ground_state": {"method": "r²SCAN+rVV10", "program": "dft", "energy_above_hull_meV_per_atom": 55, "magnetic_order": "antiferromagnetic"}, "notes_on_the_results": {"notes": ["Every transition is moved up by 1.02 eV, which makes the least direct gap 1.55 eV, as in HSE06. That is also its band gap, to within 0.02 eV.", "The transition across r²SCAN+rVV10's least direct gap is forbidden or nearly so: its Kane energy 2|p|²/m is under 0.01 eV. The first transition at that point whose mean Kane energy is 1 eV or more lies 2.81 eV higher.", "Some polarisation reaches 1 per μm at 1.56 eV, and each has done so by 2.03 eV. But they don't all reach it at once until 2.38 eV.", "Up to 9 eV, the mean ε₂, smoothed by 0.1 eV, has 5 peaks, of which the lowest in energy and the most prominent are 0.77 at 1.7 eV, 3.5 at 3.0 eV, 3.5 at 5.1 eV and 4.7 at 7.3 eV.", "Light of 589 nm lies above the direct gap, so the index there is the real part of a complex one, which we haven't tested and which can change fast with the wavelength. The mean index doesn't rise from 656 nm to 486, where it is 2.26 and 1.86, so it has no Abbe number.", "Sunlight (AM1.5G) offers 27.8 mA/cm² above the band gap of 1.54 eV, of which a film 500 nm thick on a mirror, with no reflection at its front, absorbs 21.3. With only the radiative loss of a perfect absorber with that gap, a film's efficiency would be 24.1%. That is as uncertain as the absorption near the edge.", "The shift exceeds the gap that it corrects, so the strength of the absorption near the edge is uncertain. Where that absorption is strong, the index is uncertain too, even at long wavelengths. In a magnet one shift for all transitions is crude, and those within an ion's own shell, which colour many such crystals, are missing. If p, d or f levels of Os form a band edge, spin–orbit coupling mixes them, which can brighten a weak or forbidden transition, though not one that parity forbids, and can shrink the spread between polarisations.", "The remaining notes are on the crystal's structure and ground state.", "The crystal's relaxation moved far from the starting structure.", "By the formula's charges, its Os has four 5d electrons, and in an octahedron spin–orbit coupling usually leaves such an ion with no moment (J = 0). So the real crystal may well have no moments on Os, and no order of them. In our tests K₂OsBr₆ and Ba₂YIrO₆ kept their moments even with the coupling, though both are really non-magnetic (Warzanowski et al., doi:10.1103/PhysRevB.108.125120, 2023; and Hammerath et al., arXiv:1707.06027, 2017)."]}, "run_times": {"this_property": ["HSE06 single point with band energies (18 atoms, 12 k-points, bands at 6 k-points, spin-polarised): 76 s on 16 vCPUs (Intel Xeon).", "r²SCAN+rVV10 single point with independent-particle optics (18 atoms, 90 k-points, 174 bands, k·p interpolation between the k-points, spin-polarised): 4.1 min on 16 vCPUs (Intel Xeon).", "r²SCAN+rVV10 single point with independent-particle optics (18 atoms, 90 k-points, 1 k-point for the optics, 39 empty bands, spin-polarised): 2.4 min on 16 vCPUs (Intel Xeon).", "Together these used 2.1 vCPU-hours."]}}